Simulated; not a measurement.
{"material": "amorphous Tb₂Ti₂O₇ on GaN", "family": "amorphous insulators on GaN and silicon carbide", "design": {"channel": "GaN", "host": "Tb", "guest": "Ti", "share": 0.5, "nitrogen": 0}, "what": "one cell of amorphous Tb₂Ti₂O₇", "formula": "Tb18Ti18O63", "method": "Quenched from the melt with the learned potential PET-MAD, which also gave the vibrations, and relaxed with its cell in r²SCAN (our DFT code). The gap with vibrations is from one snapshot, so its difference from the gap at rest is noisy. A gap is at Γ. It passes over one filled level for every 20 anions, and up to as many empty ones that are spread over fewer than ten atoms. The optical permittivity is from r²SCAN in VASP.", "check_against_measurements": {"summary": "Barriers for holes were compared with 18 photoemission values from three groups, mostly of simple oxides on GaN. A change of insulator within one group's values was 0.63 eV off, against 1.03 eV for predicting no change, but among the metal oxides alone it was hardly better than predicting no change. Barriers for electrons failed the same check (1.6 eV off, no better than no change), and oxynitrides, the interface's own dipole and the other properties are unchecked.", "properties": {"barrier for holes": {"bar": "missed, with an error in a change of 0.63 eV, where 0.5 was allowed and predicting no change gives 1.03", "least_change_taken_as_resolved": "0.65 eV"}}, "failed": {"barrier for electrons": "an error in a change of 1.63 eV, against a bar of 0.50 and 1.60 for predicting no change"}}, "known_limit": "Against 12 measured cases on GaN and SiC, ten of this method's conduction edges were within about 0.8 eV, as often high as low. MgO's was about 3 eV too low, and that of an oxide of Al and Ti 1.5 eV too high. So a change in the barrier for electrons between insulators was no better than predicting none. Where our DFT code holds a lanthanide's 4f shell in the core, it uses pslibrary's PAW files with an added f projector. That projector was set by agreement with VASP, so a repeat in VASP isn't wholly independent.", "caveats": ["The learned potential treated Tb as Y. DFT has Tb with its 4f shell in the core, so the edges leave out any 4f levels.", "By our own rule, a cell is partly crystallised if its cations' strongest Bragg peak is over half a perfect crystal's. Glassy ones have 0.15 to 0.4 of it, and some lie between.", "The hybrid's gaps of these glasses can miss those of real films by about 2 eV either way. Silica's is 9.9 eV against a measured 8.9 (Afanas'ev and Stesmans, 2000), and MgO's barriers on GaN are 2.3 eV for holes and 0.1 for electrons, against a measured 1.2 and 2.8 (Supardan and colleagues, 2019)."], "quench_ps": 13.8, "partly_crystallised": false, "density_g_cm3": 5.939, "optical_permittivity_zz": 4.339, "gap_ev": {"r2scan": 3.713, "hse06": 4.735, "dielectric_dependent_pbe0": 5.313, "dielectric_dependent_pbe0_with_vibrations": 5.183}, "cations": {"Tb": {"anions_around": 6.833, "median_bond_angstrom": 2.336}, "Ti": {"anions_around": 5.278, "median_bond_angstrom": 1.912}}, "largest_force_left_ev_angstrom": 0.037, "structure_from_learned_potential": {"lattice_angstrom": [[10.997, 0.0, 0.0], [0.0, 10.997, 0.0], [0.0, 0.0, 10.997]], "sites_fractional": [["O", 0.4028, 0.8672, 0.4316], ["Tb", 0.4217, 0.9595, 0.6255], ["Tb", 0.9784, 0.8323, 0.1266], ["Tb", 0.1293, 0.0082, 0.8006], ["O", 0.4283, 0.2765, 0.9674], ["O", 0.0443, 0.1653, 0.7016], ["O", 0.6787, 0.0862, 0.2661], ["Tb", 0.2494, 0.5429, 0.4592], ["Tb", 0.389, 0.4873, 0.733], ["Ti", 0.4091, 0.5833, 0.0586], ["O", 0.1054, 0.4244, 0.5651], ["O", 0.3149, 0.5164, 0.9309], ["Tb", 0.2003, 0.2515, 0.5907], ["Ti", 0.7503, 0.0908, 0.1195], ["O", 0.9355, 0.708, 0.9712], ["O", 0.5251, 0.3205, 0.7566], ["O", 0.4253, 0.7167, 0.9236], ["O", 0.5465, 0.5053, 0.0634], ["Ti", 0.0329, 0.5302, 0.6662], ["O", 0.3834, 0.0518, 0.9279], ["Ti", 0.6319, 0.5127, 0.4252], ["Tb", 0.7092, 0.8506, 0.6035], ["O", 0.5873, 0.558, 0.7946], ["O", 0.9995, 0.4549, 0.8069], ["O", 0.6798, 0.4267, 0.5814], ["Ti", 0.4102, 0.1879, 0.8013], ["O", 0.0023, 0.862, 0.325], ["Ti", 0.5737, 0.7235, 0.849], ["O", 0.2827, 0.3164, 0.7805], ["Tb", 0.9177, 0.2751, 0.8502], ["O", 0.4358, 0.7379, 0.1495], ["O", 0.0769, 0.4834, 0.0655], ["Ti", 0.4342, 0.7347, 0.3264], ["O", 0.2651, 0.7041, 0.3223], ["O", 0.8072, 0.2123, 0.6928], ["O", 0.4868, 0.97, 0.123], ["O", 0.2941, 0.0995, 0.7048], ["Tb", 0.2321, 0.3435, 0.9911], ["O", 0.0979, 0.5231, 0.3337], ["O", 0.2728, 0.1678, 0.095], ["O", 0.0887, 0.2093, 0.9401], ["O", 0.7995, 0.3957, 0.966], ["Ti", 0.9472, 0.2219, 0.3267], ["O", 0.542, 0.8367, 0.7316], ["O", 0.6227, 0.1716, 0.0395], ["O", 0.9607, 0.6515, 0.2039], ["Tb", 0.8178, 0.9706, 0.3725], ["O", 0.5286, 0.0982, 0.7234], ["O", 0.6197, 0.9994, 0.5087], ["Tb", 0.3099, 0.8634, 0.0138], ["O", 0.2573, 0.3048, 0.3753], ["O", 0.477, 0.5859, 0.3802], ["Ti", 0.2057, 0.7398, 0.671], ["O", 0.9423, 0.9344, 0.8306], ["O", 0.089, 0.224, 0.2073], ["O", 0.649, 0.7551, 0.9954], ["O", 0.9135, 0.0838, 0.223], ["O", 0.581, 0.3536, 0.3898], ["O", 0.7522, 0.5491, 0.3273], ["Tb", 0.6319, 0.2204, 0.5971], ["O", 0.4308, 0.1964, 0.2502], ["O", 0.7632, 0.9204, 0.1178], ["O", 0.1961, 0.5696, 0.7328], ["O", 0.2994, 0.5051, 0.1654], ["O", 0.1041, 0.9773, 0.0399], ["Ti", 0.9028, 0.7798, 0.8283], ["Ti", 0.4446, 0.1381, 0.0638], ["Ti", 0.6012, 0.8441, 0.1288], ["Ti", 0.719, 0.5642, 0.6629], ["O", 0.3454, 0.6813, 0.6126], ["Tb", 0.1187, 0.6209, 0.913], ["Ti", 0.2483, 0.1773, 0.2623], ["O", 0.8788, 0.1447, 0.0095], ["Tb", 0.8645, 0.4935, 0.1308], ["O", 0.4393, 0.1613, 0.4944], ["Tb", 0.1796, 0.8669, 0.4139], ["O", 0.8863, 0.3498, 0.257], ["Tb", 0.9283, 0.6576, 0.4049], ["O", 0.0229, 0.7054, 0.7442], ["O", 0.6417, 0.6491, 0.5529], ["Tb", 0.5035, 0.0236, 0.342], ["O", 0.2563, 0.0281, 0.3198], ["O", 0.8807, 0.9807, 0.5753], ["O", 0.0502, 0.1798, 0.4627], ["O", 0.1714, 0.7272, 0.0855], ["O", 0.2143, 0.8184, 0.8392], ["O", 0.1114, 0.6859, 0.5276], ["Ti", 0.9196, 0.1367, 0.5853], ["O", 0.2038, 0.9032, 0.6117], ["O", 0.7558, 0.7254, 0.7616], ["O", 0.8238, 0.178, 0.4438], ["Ti", 0.1455, 0.5815, 0.1915], ["Ti", 0.036, 0.1258, 0.075], ["Tb", 0.6092, 0.3693, 0.9364], ["O", 0.5942, 0.8235, 0.291], ["O", 0.3745, 0.4006, 0.5455], ["O", 0.7978, 0.7925, 0.4439], ["O", 0.8797, 0.5664, 0.5966], ["Ti", 0.4261, 0.2997, 0.4095]]}, "structure_after_r2scan": {"lattice_angstrom": [[10.545, 0.017, 0.543], [0.017, 11.361, -0.2], [0.543, -0.2, 11.071]], "sites_fractional": [["O", 0.3766, 0.8739, 0.4134], ["Tb", 0.4432, 0.924, 0.6157], ["Tb", 0.981, 0.8406, 0.1233], ["Tb", 0.0811, 0.9837, 0.785], ["O", 0.4025, 0.2715, 0.0317], ["O", 0.0469, 0.1643, 0.6985], ["O", 0.6848, 0.0758, 0.2643], ["Tb", 0.2521, 0.522, 0.4399], ["Tb", 0.3823, 0.4524, 0.7366], ["Ti", 0.4044, 0.5926, 0.0473], ["O", 0.1379, 0.4096, 0.5816], ["O", 0.3084, 0.4972, 0.9408], ["Tb", 0.2201, 0.2242, 0.5746], ["Ti", 0.7557, 0.0824, 0.109], ["O", 0.9145, 0.6853, 0.0038], ["O", 0.5319, 0.3083, 0.7839], ["O", 0.4139, 0.7147, 0.9199], ["O", 0.5508, 0.5223, 0.0381], ["Ti", 0.0484, 0.5218, 0.6713], ["O", 0.3893, 0.0558, 0.9272], ["Ti", 0.6153, 0.5224, 0.3996], ["Tb", 0.7653, 0.8616, 0.63], ["O", 0.5631, 0.5601, 0.7575], ["O", 0.0232, 0.4578, 0.8229], ["O", 0.6515, 0.4301, 0.5397], ["Ti", 0.3972, 0.1531, 0.7904], ["O", 0.017, 0.9423, 0.287], ["Ti", 0.5709, 0.7143, 0.832], ["O", 0.2962, 0.2787, 0.7474], ["Tb", 0.9393, 0.2873, 0.8597], ["O", 0.4366, 0.7419, 0.1423], ["O", 0.0705, 0.5086, 0.0875], ["Ti", 0.4203, 0.7438, 0.3157], ["O", 0.2383, 0.7129, 0.3235], ["O", 0.8141, 0.2595, 0.6989], ["O", 0.5127, 0.9621, 0.1075], ["O", 0.2916, 0.0552, 0.7029], ["Tb", 0.2183, 0.368, 0.082], ["O", 0.0873, 0.52, 0.3364], ["O", 0.2778, 0.0508, 0.1481], ["O", 0.1064, 0.2396, 0.9709], ["O", 0.7989, 0.3852, 0.9889], ["Ti", 0.9379, 0.2511, 0.3238], ["O", 0.5652, 0.8385, 0.7378], ["O", 0.6237, 0.1627, 0.0418], ["O", 0.973, 0.6875, 0.2414], ["Tb", 0.8242, 0.9934, 0.383], ["O", 0.5343, 0.09, 0.7023], ["O", 0.6341, 0.9502, 0.4972], ["Tb", 0.2987, 0.8799, 0.0003], ["O", 0.274, 0.3106, 0.3562], ["O", 0.4626, 0.6094, 0.3894], ["Ti", 0.1964, 0.7406, 0.6751], ["O", 0.8837, 0.8914, 0.8107], ["O", 0.1078, 0.2256, 0.2075], ["O", 0.6667, 0.753, 0.9632], ["O", 0.8994, 0.1318, 0.2033], ["O", 0.5703, 0.3907, 0.3108], ["O", 0.7434, 0.5725, 0.3005], ["Tb", 0.6339, 0.2376, 0.6059], ["O", 0.4297, 0.1715, 0.2506], ["O", 0.7781, 0.9178, 0.1011], ["O", 0.2206, 0.5793, 0.7292], ["O", 0.3022, 0.5279, 0.1781], ["O", 0.0941, 0.9795, 0.0041], ["Ti", 0.8618, 0.7434, 0.8596], ["Ti", 0.4422, 0.1233, 0.0734], ["Ti", 0.6083, 0.8346, 0.1136], ["Ti", 0.7115, 0.551, 0.6392], ["O", 0.3536, 0.7475, 0.6137], ["Tb", 0.1237, 0.6163, 0.918], ["Ti", 0.2423, 0.152, 0.2848], ["O", 0.8946, 0.1257, 0.9835], ["Tb", 0.8579, 0.5149, 0.1245], ["O", 0.4817, 0.1762, 0.4781], ["Tb", 0.1352, 0.8735, 0.4222], ["O", 0.8929, 0.3816, 0.2688], ["Tb", 0.9112, 0.6269, 0.428], ["O", 0.0037, 0.682, 0.7717], ["O", 0.6938, 0.6503, 0.5231], ["Tb", 0.5077, 0.0154, 0.3443], ["O", 0.2342, 0.0652, 0.4158], ["O", 0.8766, 0.0251, 0.5794], ["O", 0.0414, 0.2241, 0.4569], ["O", 0.1711, 0.7388, 0.0809], ["O", 0.1991, 0.8202, 0.8341], ["O", 0.1083, 0.6459, 0.5467], ["Ti", 0.9228, 0.1761, 0.5856], ["O", 0.1252, 0.8811, 0.6189], ["O", 0.755, 0.69, 0.7463], ["O", 0.8083, 0.1961, 0.447], ["Ti", 0.1337, 0.6164, 0.2131], ["Ti", 0.0414, 0.1274, 0.0697], ["Tb", 0.5999, 0.3454, 0.9623], ["O", 0.5936, 0.8192, 0.277], ["O", 0.3968, 0.3979, 0.5252], ["O", 0.8997, 0.8138, 0.4706], ["O", 0.885, 0.5182, 0.608], ["Ti", 0.4466, 0.3009, 0.3855]]}, "run_times": ["r²SCAN and HSE06 on the channel's crystal in our DFT code (4 atoms): 11 s on 16 vCPUs (Intel Xeon).", "melt, quench and vibrations of the glass with PET-MAD, 6 runs (99 atoms): 1,045 to 2,031 s each on 4 vCPUs (AMD EPYC, Intel Xeon).", "r²SCAN relaxation of the glass in our DFT code, 6 runs (99 atoms): 206 to 1,854 s each on 16 vCPUs (Intel Xeon).", "levels of the glass in our DFT code, once with HSE06 and twice with dielectric-dependent PBE0, 6 runs (99 atoms): 380 to 604 s each on 16 vCPUs (Intel Xeon).", "melt and quench of the insulator on the channel with PET-MAD, 10 runs (287 atoms): 563 to 1,709 s each on 16 vCPUs (AMD EPYC, Intel Xeon).", "r²SCAN relaxation of the stack in our DFT code, 10 runs (377 atoms): 482 to 1,513 s each on 16 vCPUs (Intel Xeon)."]}